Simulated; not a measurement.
{"formula": "CrV5O12", "space_group": "C2", "property": "magnetic ordering temperature, exchange couplings and magnons", "method": {"name": "r²SCAN+U (U = 1 eV on Cr and 1 eV on V) fit to collinear orders' energies, with a classical Monte Carlo", "program": "The DFT code and UppASD 6.0.2", "known_error": "On oxides and fluorides with a U it was mostly too low, and came within a quarter of the measured ordering temperature for 7 of 9 in our first test but only 1 of 11 in a second, where it gave 0.1 to 2 times the measured one, and it was far too high for a ferromagnetic iodide."}, "notes": ["The couplings are from the energies of collinear orders, with the relaxed crystal held. 24 runs were made, in cells of up to 36 atoms. The k-meshes have 24 to 45 points.", "The Curie–Weiss temperature is much rougher than an ordering temperature, and can have the wrong sign where couplings compete.", "A coupling's neighbours are the number of such pairs that an atom of its first site has, on average.", "With a U the couplings and magnons may still be too strong. Classical spins order too low, which can hide that in the temperature.", "An element's sites are numbered as they come in the structure.", "The remaining notes are on the crystal's structure and ground state.", "In our tests on oxides, the gap in r²SCAN with a U missed measured ones by 0.5 eV on average, and was about as often too wide as too narrow.", "r²SCAN+U can choose the wrong magnetic order, or give one to a crystal that really has none."], "caution": "Some of these results are doubtful; see the notes after them.", "structure": {"cell": {"a": 10.219, "b": 8.973, "c": 5.443, "beta": 110.25}, "sites": [["Cr", "2a", 0, 0.0005, 0], ["V", "2b", 0, 0.1624, 0.5], ["V", "4c", 0.208, 0.679, 0.0279], ["V", "4c", 0.2185, 0.4689, 0.5635], ["O", "4c", 0.098, 0.0096, 0.3818], ["O", "4c", 0.113, 0.1573, 0.8954], ["O", "4c", 0.1307, 0.3087, 0.4647], ["O", "4c", 0.1368, 0.6076, 0.721], ["O", "4c", 0.1585, 0.5757, 0.2379], ["O", "4c", 0.1641, 0.8668, 0.0492]], "relaxed_in": "r²SCAN+U (U = 1 eV on Cr and 1 eV on V)", "starting_structure": "a calculated one from the Alexandria database"}, "values": {"curie_temperature_K": 126, "mean_field_temperature_K": 269, "curie_weiss_temperature_K": 167, "model_keeps_the_order": true, "magnon_bandwidth_meV": 195, "spin_wave_stiffness_meV_Å2": 105, "exchange_stiffness_pJ_per_m": 1.3, "mean_spins_with_what_they_induce_μB": {"Cr": 3.0, "V1": 2.0, "V3": 1.0}, "chief_couplings": [{"pair": "Cr–V3", "distance_Å": 3.04, "neighbours": 2, "J_meV": 5.0}, {"pair": "Cr–V1", "distance_Å": 3.08, "neighbours": 2, "J_meV": 8.9}, {"pair": "V1–V3", "distance_Å": 3.48, "neighbours": 2, "J_meV": 33.5}, {"pair": "V1–V3", "distance_Å": 3.48, "neighbours": 2, "J_meV": 10.2}, {"pair": "V1–V1", "distance_Å": 5.44, "neighbours": 2, "J_meV": 3.1}]}, "ground_state": {"method": "r²SCAN+U", "program": "dft", "energy_above_hull_meV_per_atom": 59, "magnetic_order": "ferromagnetic"}, "notes_on_the_results": {"notes": ["They are fitted to E = −Σ J e·e over pairs of unit vectors, so a positive J favours parallel spins. There are 16 couplings, out to 6.0 Å, which take in those of longer bonds. Of the couplings, 11 are too small to tell from none, and taken as none. The fit misses the energies by 0.82 meV per spin, where those energies span 54 meV per spin. With only 7 of the couplings it misses by 0.90, so the others may be standing in for something else, and the results are rough.", "All of one atom's couplings add up to: Cr +27.8, V1 +111, V3 +48.6 meV.", "In the model this order is stable against every small turn, so no spiral, canting or other order lies lower.", "The magnons are from linear spin-wave theory without anisotropy. Their stiffness is the geometric mean of three principal values that run from 73 to 150 meV Å².", "With the same couplings, quantum spins that all had one S would have mean-field and Curie–Weiss temperatures (S + 1)/S times as large as these classical ones. But the model's moments differ in size, and if the real spins do too, no such factor holds."]}, "run_times": {"this_property": ["r²SCAN+U single point, 4 runs (18 atoms, 45 k-points, spin-polarised): 23 to 29 s each on 4 vCPUs (AMD EPYC), summing to 1.8 min.", "r²SCAN+U single point, 20 runs (spin-polarised): from 15 s (18 atoms, 45 k-points) to 48 s (36 atoms, 3×3×3 k-mesh) on 16 vCPUs (AMD EPYC), summing to 11 min.", "UppASD, classical Heisenberg Monte Carlo temperature scan with the model's ground state and spin waves (4 spins and 9 couplings per cell, supercells of some thousands of spins): 19 s on 16 vCPUs (AMD EPYC).", "Together these used 3.1 vCPU-hours."]}}